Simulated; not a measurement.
{"formula": "Sc4AuC2S", "space_group": "P-6m2", "property": "Mössbauer parameters", "of": {"nucleus": "197Au"}, "method": {"name": "r²SCAN", "program": "dft", "known_error": "Those of linear gold(I) were 11 to 38% too small, and those of square-planar gold(III) up to 1.9 mm/s off, most of all where the measured one is near zero. These runs use the DFT code's usual PAW data, as the ground state did."}, "notes": ["The hyperfine field rests on the calculated magnetic order, leaves out its orbital and dipolar parts, which can be as large, and isn't given as a value. It has hardly been tested at this nucleus, and may be several times off.", "Spin–orbit coupling is left out, which can move the gradients at and beside Au. In our tests it moved some heavy elements' by next to nothing, and Bi's in Bi₂Se₃ by over half.", "The gradients are those of the magnetic state, whose order, uneven filling of the orbitals or slight distortion can give a site a gradient or an asymmetry that the structure's symmetry forbids.", "The line was fitted to shifts from −1.47 to +2.45 mm/s, so one outside that range may be further off."], "caution": "The crystal's structure or ground state is in some doubt; see the notes after the results.", "values": {"sites": {"Au": {"isomer_shift_mm_per_s": null, "quadrupole_splitting_mm_per_s": 0.39, "Vzz_1e21_V_per_m2": 3.64, "asymmetry": 0, "Vzz_axis": "along c", "contact_hyperfine_field_T": null}}}, "structure": {"cell": {"a": 3.428, "c": 12.628}, "sites": [["Sc", "2g", 0, 0, 0.3609], ["Sc", "2h", "1/3", "2/3", 0.1694], ["Au", "1a", 0, 0, 0], ["C", "2i", "2/3", "1/3", 0.2626], ["S", "1d", "1/3", "2/3", 0.5]], "relaxed_in": "r²SCAN", "starting_structure": "a calculated one from the Open Quantum Materials Database"}, "ground_state": {"method": "r²SCAN", "program": "dft", "energy_above_hull_meV_per_atom": 19, "magnetic_order": "ferromagnetic", "kind_of_order_is_decided_in_this_method": false}, "notes_on_the_results": {"notes": ["The parameters are for atoms at rest. Velocities are for the γ ray of 77.3 keV. The splitting has the sign of eQVzz, for the ground level's tabulated quadrupole moment Q of +547 mb (Stone, IAEA, INDC(NDS)-0833, 2021).", "At Au the isomer shift comes out as +7.59 mm/s.", "At Au, a coarser mesh of k-points changes the quadrupole splitting by 0.03 mm/s.", "At Au the calculation gives a contact hyperfine field of −24.4 T, counted as positive along the crystal's net spin moment.", "By Löwdin's projections in the DFT code, Au's d orbitals hold 9.70 electrons, and dxy + dx²−y² − (dxz + dyz)/2 − dz² is +0.04, with z along the axis of Vzz. These counts move charge from anions to cations, so they compare only between sites with like neighbours, and to about 0.03 electron. A positive imbalance makes Vzz more positive, but uneven p orbitals, which aren't counted, often outweigh it.", "The isomer shift is against a source in Pt, from the density at the nucleus by a straight line that is fitted to the measured shifts of 12 sites. It misses those by nearly a fifth of their range, so the shift isn't given as a value.", "The remaining notes are on the crystal's structure and ground state.", "The magnetic order is undecided, since a rougher run with opposed spins, which are slight within the atomic spheres, ended near or below parallel spins and wasn't followed up. DFT often gives a metal weak moments that the real one lacks, so this one's may not be real."]}, "run_times": {"this_property": ["r²SCAN single point with electric field gradients (8 atoms, 4,032 k-points, spin-polarised): 3.8 min on 4 vCPUs (Intel Xeon).", "r²SCAN single point with electric field gradients on a coarser k-mesh as a check (8 atoms, 1,805 k-points, spin-polarised): 2.0 min on 4 vCPUs (Intel Xeon).", "r²SCAN single point (8 atoms, 900 k-points, spin-polarised): 79 s on 4 vCPUs (AMD EPYC).", "Together these used 28 vCPU-minutes."]}}